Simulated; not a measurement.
{"formula": "ZrTiSe4", "space_group": "P2/m", "property": "band gap", "method": {"name": "HSE06, without phonons or spin–orbit coupling, but for the values that name the coupling", "program": "dft"}, "notes": ["The change that spin–orbit coupling makes to the gap is from HSE06 made self-consistent with it.", "The gap with the coupling is the one to compare with measurement.", "In our tests on 16 gaps under 4 eV, HSE06 with the coupling was 0.2 eV narrower than measured on average, and it can be 1 eV narrower in an ionic crystal.", "Coordinates of k are in the reciprocal axes of the conventional cell."], "caution": "The crystal's structure or ground state is in some doubt; see the notes after the results.", "values": {"band_gap_eV": 0.41, "gap_type": "indirect", "valence_top_at": "Γ", "conduction_bottom_at": "zone-boundary point k = (0.5, 0.5, −0.5)", "least_direct_gap_eV": 0.64, "least_direct_gap_at": "Γ", "band_gap_with_spin_orbit_eV": 0.24, "least_direct_gap_with_spin_orbit_eV": 0.46}, "structure": {"cell": {"a": 6.37, "b": 3.675, "c": 6.113, "beta": 90.06}, "sites": [["Zr", "1a", 0, 0, 0], ["Ti", "1e", 0.5, 0.5, 0], ["Se", "2m", 0.3455, 0, 0.248], ["Se", "2n", 0.1787, 0.5, 0.7436]], "relaxed_in": "r²SCAN+rVV10", "starting_structure": "a calculated one from the Materials Project"}, "ground_state": {"method": "r²SCAN+rVV10", "program": "dft", "energy_above_hull_meV_per_atom": 20, "band_gap_eV": 0.0, "magnetic_order": "none"}, "notes_on_the_results": {"notes": ["The remaining notes are on the crystal's structure and ground state.", "The ground state's bands, in r²SCAN+rVV10, touch or overlap only slightly, and that functional can close a real gap."], "on_the_method": {"known_error": "In our tests on 27 semiconductors to which it gave under 1 eV, HSE06 missed the measured gap by 0.2 eV on average."}}, "run_times": {"this_property": ["HSE06 single point with band energies, 2 runs (6 atoms, 108 k-points): 40 s (bands at 3 k-points) and 50 s (bands at 5 k-points) on 16 vCPUs (AMD EPYC).", "HSE06 single point (6 atoms, 108 k-points): 33 s on 16 vCPUs (AMD EPYC).", "r²SCAN+SOC single point with band energies (6 atoms, 180 k-points, with a search for the band edges): 2.5 min on 16 vCPUs (AMD EPYC).", "HSE06+SOC single point with band energies, 2 runs (6 atoms, 108 k-points): 11 min (bands at 5 k-points) and 11 min (bands at 1 k-point) on 16 vCPUs (Intel Xeon).", "r²SCAN single point, 2 runs (6 atoms): 5 s (60 k-points) and 23 s (576 k-points) on 4 vCPUs (AMD EPYC).", "r²SCAN single point with band energies, 2 runs (6 atoms, 288 k-points): 13 s (bands at 436 k-points) and 35 s (bands at 1,422 k-points) on 16 vCPUs.", "r²SCAN single point with band energies (6 atoms, 288 k-points, bands at 25 k-points): 16 s on 4 vCPUs (AMD EPYC).", "Together these used 7.4 vCPU-hours."]}}